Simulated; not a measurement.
{"formula": "NiCoCrO4", "space_group": "P4_122", "property": "phonon spectrum", "method": {"name": "harmonic phonons by finite displacements in r²SCAN+U", "program": "The DFT code for the forces and phonopy 4.13 for the interpolation, with our own scripts for the force constants and sums", "known_error": "In our tests of r²SCAN on magnetic insulators, mostly with a U, the highest optical frequency at Γ, without any longitudinal shift, was typically 1% from the measured one and at worst 35% (17 crystals), and the entropy, which lacks the spins' part, up to 22% too low (4)."}, "notes": ["The force constants are from frozen waves at 6 distinct wavevectors, on a superlattice that is at least 11 Å across.", "The sums over the modes are given whether or not the crystal survives to each temperature, and leave out anharmonicity, thermal expansion and the spins' part.", "The forces are those of its calculated ferrimagnetic order at 0 K.", "An instability between the calculated wavevectors could be missed, as could a weak one to a uniform strain.", "The Debye temperature is that of a Debye spectrum with the same mean frequency, and can lie far from the usual one, which rests on the sound waves.", "The dispersion's lines are in the reciprocal axes of the conventional cell, and run from Γ up to the wave that doubles the primitive cell. A point with * is interpolated, which is least sure for the lowest branches, and can make a real mode imaginary. Without the LO–TO splitting, its longitudinal modes may be too low at ζ = 0, and any interpolated point is less sure.", "The remaining notes are on the crystal's structure and ground state.", "In our tests on oxides, the gap in r²SCAN with a U missed measured ones by 0.5 eV on average, and was about as often too wide as too narrow.", "r²SCAN+U can choose the wrong magnetic order, or give one to a crystal that really has none."], "caution": "Some of these results are doubtful; see the notes after them.", "structure": {"cell": {"a": 5.816, "c": 8.346}, "sites": [["Ni", "4a", 0, 0.251, 0], ["Co", "4c", 0.2453, 0.2453, 0.375], ["Cr", "4b", 0.5, 0.249, 0], ["O", "8d", 0.0134, 0.2574, 0.7544], ["O", "8d", 0.2591, 0.4886, 0.9872]], "relaxed_in": "r²SCAN+U (U = 2.4 eV on Ni, 2.3 eV on Co and 1 eV on Cr)", "starting_structure": "a calculated one from the Open Quantum Materials Database"}, "values": {"has_imaginary_modes": false, "highest_frequency_cm-1": 677, "optical_frequencies_at_gamma_cm-1": [126, 126, 132, 135, 164, 164, 179, 179, 179, 182, 186, 194, 194, 209, 213, 213, 215, 223, 223, 237, 243, 249, 263, 263, 293, 299, 314, 316, 316, 334, 339, 339, 346, 348, 359, 359, 364, 383, 389, 389, 408, 408, 409, 412, 412, 418, 418, 422, 429, 442, 451, 451, 458, 460, 460, 470, 470, 477, 479, 483, 488, 492, 492, 492, 520, 545, 551, 556, 562, 562, 567, 588, 588, 599, 615, 625, 625, 645, 658, 664, 664], "frequencies_at_zone_boundary_cm-1": {"X": [56, 89, 110, 111, 137, 145, 160, 166, 168, 170, 177, 179, 188, 188, 195, 195, 195, 207, 208, 209, 216, 229, 238, 244, 268, 274, 284, 298, 300, 306, 322, 324, 335, 338, 340, 343, 354, 357, 367, 371, 377, 384, 385, 396, 403, 413, 414, 422, 422, 425, 426, 428, 436, 445, 447, 452, 459, 460, 462, 467, 479, 480, 482, 490, 490, 491, 523, 532, 546, 559, 560, 562, 572, 582, 588, 601, 615, 619, 634, 635, 635, 650, 650, 677], "Z": [77, 77, 78, 78, 142, 142, 148, 148, 158, 158, 184, 184, 188, 188, 192, 192, 196, 196, 208, 208, 220, 220, 222, 222, 250, 250, 296, 296, 321, 321, 326, 326, 328, 328, 348, 348, 357, 357, 363, 363, 377, 377, 399, 399, 406, 406, 416, 416, 420, 420, 436, 436, 441, 441, 445, 445, 470, 470, 472, 472, 479, 479, 480, 480, 499, 499, 500, 500, 557, 557, 563, 563, 575, 575, 575, 575, 619, 619, 646, 646, 647, 647, 669, 669], "R": [83, 83, 107, 107, 125, 125, 138, 138, 169, 169, 174, 174, 186, 186, 201, 201, 222, 222, 229, 229, 235, 235, 250, 250, 259, 259, 264, 264, 294, 294, 326, 326, 333, 333, 347, 347, 364, 364, 370, 370, 385, 385, 391, 391, 399, 399, 415, 415, 424, 424, 432, 432, 436, 436, 450, 450, 456, 456, 464, 464, 476, 476, 487, 487, 505, 505, 510, 510, 554, 554, 570, 570, 578, 578, 601, 601, 615, 615, 616, 616, 649, 649, 670, 670], "M": [128, 128, 128, 130, 142, 147, 147, 155, 178, 185, 187, 187, 192, 193, 193, 193, 219, 222, 222, 232, 234, 234, 240, 246, 249, 250, 264, 264, 298, 299, 299, 315, 318, 336, 336, 345, 364, 372, 373, 373, 388, 388, 396, 397, 406, 412, 412, 415, 418, 418, 421, 436, 439, 442, 442, 442, 459, 459, 460, 468, 482, 482, 482, 487, 519, 520, 521, 521, 544, 551, 551, 558, 597, 597, 597, 601, 609, 617, 626, 626, 632, 644, 644, 654], "A": [128, 128, 142, 142, 148, 148, 149, 149, 179, 179, 182, 182, 184, 184, 184, 184, 201, 201, 215, 215, 247, 247, 261, 261, 277, 277, 279, 279, 281, 281, 297, 297, 307, 307, 352, 352, 365, 365, 376, 376, 396, 396, 396, 396, 400, 400, 405, 405, 418, 418, 438, 438, 440, 440, 445, 445, 461, 461, 461, 461, 476, 476, 502, 502, 511, 511, 523, 523, 546, 546, 556, 556, 580, 580, 605, 605, 619, 619, 632, 632, 635, 635, 649, 649]}, "dispersion_cm-1": {"(ζ, 0, 0)": {"ζ = 0": [0, 0, 0, 126, 126, 132, 135, 164, 164, 179, 179, 179, 182, 186, 194, 194, 209, 213, 213, 215, 223, 223, 237, 243, 249, 263, 263, 293, 299, 314, 316, 316, 334, 339, 339, 346, 348, 359, 359, 364, 383, 389, 389, 408, 408, 409, 412, 412, 418, 418, 422, 429, 442, 451, 451, 458, 460, 460, 470, 470, 477, 479, 483, 488, 492, 492, 492, 520, 545, 551, 556, 562, 562, 567, 588, 588, 599, 615, 625, 625, 645, 658, 664, 664], "ζ = 1/4*": [32, 57, 107, 115, 129, 142, 143, 165, 166, 173, 174, 180, 182, 186, 194, 198, 201, 206, 208, 211, 215, 222, 243, 255, 264, 268, 278, 279, 298, 306, 325, 326, 334, 340, 343, 347, 354, 356, 358, 362, 379, 386, 389, 404, 406, 410, 411, 414, 421, 426, 430, 437, 442, 442, 448, 451, 457, 460, 465, 466, 478, 483, 483, 488, 490, 491, 515, 525, 547, 553, 558, 562, 569, 580, 580, 591, 609, 610, 622, 639, 639, 654, 658, 675], "ζ = 1/2": [56, 89, 110, 111, 137, 145, 160, 166, 168, 170, 177, 179, 188, 188, 195, 195, 195, 207, 208, 209, 216, 229, 238, 244, 268, 274, 284, 298, 300, 306, 322, 324, 335, 338, 340, 343, 354, 357, 367, 371, 377, 384, 385, 396, 403, 413, 414, 422, 422, 425, 426, 428, 436, 445, 447, 452, 459, 460, 462, 467, 479, 480, 482, 490, 490, 491, 523, 532, 546, 559, 560, 562, 572, 582, 588, 601, 615, 619, 634, 635, 635, 650, 650, 677]}, "(ζ, ζ, 0)": {"ζ = 0": [0, 0, 0, 126, 126, 132, 135, 164, 164, 179, 179, 179, 182, 186, 194, 194, 209, 213, 213, 215, 223, 223, 237, 243, 249, 263, 263, 293, 299, 314, 316, 316, 334, 339, 339, 346, 348, 359, 359, 364, 383, 389, 389, 408, 408, 409, 412, 412, 418, 418, 422, 429, 442, 451, 451, 458, 460, 460, 470, 470, 477, 479, 483, 488, 492, 492, 492, 520, 545, 551, 556, 562, 562, 567, 588, 588, 599, 615, 625, 625, 645, 658, 664, 664], "ζ = 1/4*": [78, 83, 126, 133, 134, 141, 144, 159, 164, 176, 176, 181, 185, 188, 194, 194, 201, 203, 209, 213, 220, 222, 247, 255, 259, 271, 273, 285, 289, 308, 318, 327, 330, 342, 347, 350, 351, 358, 363, 364, 372, 387, 390, 402, 404, 410, 411, 417, 425, 429, 432, 436, 438, 440, 445, 447, 456, 457, 465, 472, 473, 478, 484, 491, 499, 504, 518, 525, 547, 550, 561, 570, 574, 575, 581, 602, 605, 611, 629, 632, 635, 648, 661, 671], "ζ = 1/2": [128, 128, 128, 130, 142, 147, 147, 155, 178, 185, 187, 187, 192, 193, 193, 193, 219, 222, 222, 232, 234, 234, 240, 246, 249, 250, 264, 264, 298, 299, 299, 315, 318, 336, 336, 345, 364, 372, 373, 373, 388, 388, 396, 397, 406, 412, 412, 415, 418, 418, 421, 436, 439, 442, 442, 442, 459, 459, 460, 468, 482, 482, 482, 487, 519, 520, 521, 521, 544, 551, 551, 558, 597, 597, 597, 601, 609, 617, 626, 626, 632, 644, 644, 654]}, "(0, 0, ζ)": {"ζ = 0": [0, 0, 0, 126, 126, 132, 135, 164, 164, 179, 179, 179, 182, 186, 194, 194, 209, 213, 213, 215, 223, 223, 237, 243, 249, 263, 263, 293, 299, 314, 316, 316, 334, 339, 339, 346, 348, 359, 359, 364, 383, 389, 389, 408, 408, 409, 412, 412, 418, 418, 422, 429, 442, 451, 451, 458, 460, 460, 470, 470, 477, 479, 483, 488, 492, 492, 492, 520, 545, 551, 556, 562, 562, 567, 588, 588, 599, 615, 625, 625, 645, 658, 664, 664], "ζ = 1/4*": [40, 40, 74, 108, 109, 139, 145, 159, 165, 178, 182, 183, 185, 190, 192, 196, 196, 205, 212, 213, 216, 220, 228, 236, 238, 254, 291, 291, 314, 315, 316, 328, 329, 337, 342, 347, 348, 356, 363, 368, 378, 382, 396, 402, 409, 413, 414, 414, 415, 421, 425, 434, 442, 447, 449, 451, 462, 467, 472, 473, 476, 477, 485, 486, 490, 494, 497, 513, 554, 556, 557, 562, 564, 568, 585, 585, 616, 617, 618, 644, 646, 653, 660, 674], "ζ = 1/2": [77, 77, 78, 78, 142, 142, 148, 148, 158, 158, 184, 184, 188, 188, 192, 192, 196, 196, 208, 208, 220, 220, 222, 222, 250, 250, 296, 296, 321, 321, 326, 326, 328, 328, 348, 348, 357, 357, 363, 363, 377, 377, 399, 399, 406, 406, 416, 416, 420, 420, 436, 436, 441, 441, 445, 445, 470, 470, 472, 472, 479, 479, 480, 480, 499, 499, 500, 500, 557, 557, 563, 563, 575, 575, 575, 575, 619, 619, 646, 646, 647, 647, 669, 669]}}, "density_of_states": {"bin_width_cm-1": 40, "percent_of_modes": [0, 1, 3, 6, 10, 7, 5, 5, 8, 7, 12, 10, 7, 4, 6, 6, 4]}, "mean_frequency_cm-1": 375, "mean_frequency_by_element_cm-1": {"Ni": 242, "Co": 233, "Cr": 317, "O": 459}, "debye_temperature_of_the_mean_frequency_K": 720, "widest_gap_cm-1": 12, "branch_groups": [{"branches": 68, "range_cm-1": [0, 532], "kinetic_energy_percent": {"O": 49, "Ni": 18, "Cr": 17, "Co": 17}}, {"branches": 16, "range_cm-1": [544, 677], "kinetic_energy_percent": {"O": 92}}], "zero_point_energy_meV_per_atom": 69.8, "vibrational_free_energy_meV_per_atom": {"50 K": 70, "100 K": 69, "200 K": 62, "298 K": 49, "600 K": -28, "1000 K": -185}, "vibrational_entropy_J_per_K_mol_atoms": {"50 K": 0.6, "100 K": 2.9, "200 K": 9.8, "298 K": 16.5, "600 K": 31.4, "1000 K": 43.5}, "isochoric_heat_capacity_J_per_K_mol_atoms": {"50 K": 1.5, "100 K": 6.0, "200 K": 14.3, "298 K": 18.8, "600 K": 23.1, "1000 K": 24.2}, "isochoric_specific_heat_at_298_K_J_per_g_K": 0.562, "mean_on_site_force_constant_N_per_m": {"Ni": 233, "Co": 240, "Cr": 360, "O": 214}, "rms_displacement_along_one_axis_at_298_K_Å": {"Ni": 0.064, "Co": 0.068, "Cr": 0.06, "O": 0.071}, "rms_displacement_along_one_axis_at_0_K_Å": {"Ni": 0.038, "Co": 0.039, "Cr": 0.036, "O": 0.052}, "rms_displacement_by_axis_at_298_K_Å": {"Ni": {"c": 0.063, "perpendicular to c": 0.064}, "Co": {"c": 0.061, "perpendicular to c": 0.071}, "Cr": {"c": 0.058, "perpendicular to c": 0.061}, "O": {"c": 0.07, "perpendicular to c": 0.071}}}, "ground_state": {"method": "r²SCAN+U", "program": "dft", "energy_above_hull_meV_per_atom": 22, "magnetic_order": "ferrimagnetic"}, "notes_on_the_results": {"notes": ["No Born charges could be had, so the LO–TO splitting is left out near Γ, and the top of each band of modes may be too low. So may the highest frequency, and any gap between the bands may be too wide or not be real.", "The zone's boundary is listed only where a wave doubles the cell. The softest mode there has 37% of its kinetic energy on Co, 31% on Cr, 21% on O and 11% on Ni, and moves the atoms mostly perpendicular to c."]}, "run_times": {"this_property": ["r²SCAN+U single point, 101 runs (spin-polarised): from 39 s (28 atoms, 256 k-points) to 17 min (56 atoms, 128 k-points) on 16 vCPUs, summing to 11 h.", "PBEsol+U single point, 7 runs (28 atoms, spin-polarised): from 49 s (36 k-points) to 2.1 min (150 k-points) on 4 vCPUs (Intel Xeon), summing to 8.6 min.", "PBEsol+U single point (28 atoms, 256 k-points, spin-polarised): 30 s on 16 vCPUs (AMD EPYC).", "PBEsol+U search for the lowest filling of the orbitals (28 atoms, 8 k-points, spin-polarised, light settings): 5.0 min on 4 vCPUs (Intel Xeon).", "PBEsol+U relaxation (28 atoms, 64 k-points, spin-polarised, 6 steps): 24 s on 16 vCPUs (AMD EPYC).", "PBEsol+U single point with band energies, 2 runs (28 atoms, 150 k-points, spin-polarised): 21 s (bands at 9 k-points) and 32 s (bands at 68 k-points) on 16 vCPUs (AMD EPYC).", "phonopy, phonon spectrum and thermal properties from given force constants (28 atoms): 2 s on 4 vCPUs (AMD EPYC).", "phonopy, phonon density of states from given force constants (28 atoms): 3 s on 4 vCPUs (AMD EPYC).", "phonopy, phonon dispersion from given force constants (28 atoms): 2 s on 4 vCPUs (AMD EPYC).", "Together these used 175 vCPU-hours."]}}